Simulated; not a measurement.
{"formula": "KHBr", "space_group": "C2/m", "property": "band gap", "method": {"name": "HSE06, without phonons or spin–orbit coupling, but for the values that name the coupling", "program": "dft"}, "notes": ["Coordinates of k are in the reciprocal axes of the conventional cell."], "structure": {"cell": {"a": 8.694, "b": 6.055, "c": 6.513, "beta": 87.79}, "sites": [["K", "4i", 0.1909, 0, 0.2459], ["H", "4i", 0.4716, 0, 0.9582], ["Br", "4i", 0.1803, 0, 0.7441]], "relaxed_in": "r²SCAN+rVV10", "starting_structure": "a calculated one from the Alexandria database"}, "values": {"band_gap_eV": 6.2, "gap_type": "direct", "valence_top_at": "Γ", "conduction_bottom_at": "Γ", "least_direct_gap_eV": 6.2, "band_gap_with_spin_orbit_eV": 6.12}, "ground_state": {"method": "r²SCAN+rVV10", "program": "dft", "energy_above_hull_meV_per_atom": 45, "band_gap_eV": 5.43, "magnetic_order": "none"}, "notes_on_the_results": {"notes": ["The conduction bands are as low at the zone-boundary point k = (0, 0, 0.5), to within 0.01 eV.", "The gap with spin–orbit coupling is HSE06's, less the 0.08 eV that the coupling takes from the gap in r²SCAN on this structure."], "on_the_method": {"known_error": "In our tests on 19 halides to which it gave over 6 eV, HSE06 was 2 eV narrower than the measured gap on average."}}, "run_times": {"this_property": ["HSE06 single point with band energies (6 atoms, 36 k-points, bands at 3 k-points): 7 s on 16 vCPUs (Intel Xeon).", "r²SCAN single point, 2 runs (6 atoms): 4 s (60 k-points) and 11 s (216 k-points) on 4 vCPUs (Intel Xeon).", "r²SCAN single point with band energies, 2 runs (6 atoms, 60 k-points): 7 s (bands at 24 k-points) and 9 s (bands at 117 k-points) on 4 vCPUs (Intel Xeon).", "r²SCAN+SOC single point with band energies (6 atoms, 60 k-points, with a search for the band edges over many further k-points): 7 s on 16 vCPUs (Intel Xeon).", "Together these used 5.8 vCPU-minutes.", "Of these, the runs added for a study of the band edges with spin–orbit coupling (methods run: r²SCAN, r²SCAN+SOC) used 3.9 vCPU-minutes.", "A calculation may also rest on runs that weren't added for it."]}}